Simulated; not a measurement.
{"formula": "ScHf4N5", "space_group": "R-3m", "property": "surface energy and work function", "of": {"face": "(0 0 0 1)", "terminations": ["Sc, with N at 1.32 Å beneath it as cut", "N, with Hf at 1.28 Å, N at 2.58 Å, Hf at 3.89 Å, N at 5.20 Å and Hf at 6.51 Å beneath it as cut"]}, "method": {"name": "r²SCAN on a slab", "program": "dft", "known_error": "In our r²SCAN tests, work functions were 0.2 eV too low on average and up to 0.7 (37 faces of 16 crystals), and five elements' mean surface energies within 21% of measurement; compounds' are untested."}, "notes": ["The surface stress is rough: in our test on one face of a metal, it went from 0.8 to 1.9 N/m with the mesh and the thickness.", "The cut breaks 33.9 Sc–Hf (3.19 Å) and 33.9 Sc–N (2.27 Å) bonds per nm², for the two new faces together.", "The slab's two sides differ, so its energy and stress are their means, and any pair of numbers is in the order of the terminations.", "The slab is bare and stoichiometric. A learned potential (PET-OMat) chose its cut and starting positions, from which r²SCAN relaxed it, with its middle held. A reconstruction may have been missed, and no other thickness was tried.", "The values leave out spin–orbit coupling.", "The remaining notes are on the crystal's structure and ground state.", "Another structure of this formula, one from Alexandria in space group I4/m, lies 11 meV per atom below the crystal."], "values": {"mean_surface_energy_J_per_m2": 2.8, "work_function_eV": [4.33, 6.23], "mean_tensile_surface_stress_averaged_over_directions_N_per_m": -3.3, "outer_atoms_move_out_from_slab_middle_A": [{"Sc": -0.04}, {"N": -0.25}]}, "structure": {"cell": {"a": 3.196, "c": 39.115}, "sites": [["Sc", "3a", 0, 0, 0], ["Hf", "6c", 0, 0, 0.2002], ["Hf", "6c", 0, 0, 0.3997], ["N", "3b", 0, 0, 0.5], ["N", "6c", 0, 0, 0.0998], ["N", "6c", 0, 0, 0.2995]], "relaxed_in": "r²SCAN", "starting_structure": "a calculated one, made by putting other elements into a structure from the Materials Project or the Crystallography Open Database and relaxing it with the learned potential PET-OMat", "slab": {"atoms": 10, "thickness_A": 13.0, "surface_cell": {"a": 3.2, "b": 3.2, "gamma": 120.0}}}, "ground_state": {"method": "r²SCAN", "program": "dft", "energy_above_hull_meV_per_atom": 22, "magnetic_order": "none"}, "notes_on_the_results": {"notes": ["Another cut of this face gives 2.74 J/m²."]}, "run_times": {"this_property": ["The learned potential PET-OMat, first guess at the structure, which DFT may not use (10 atoms): 10 s on 4 vCPUs (AMD EPYC).", "The learned potential PET-OMat, screening and relaxations of candidate slabs, 3 runs (at most 112 atoms): from 19 s (1 face) to 3.6 min (14 faces) on 16 vCPUs (AMD EPYC), summing to 4.7 min.", "r²SCAN relaxation in a fixed cell (50 atoms, 36 k-points, cell with vacuum, 7 steps): 5 s on one H100 GPU.", "r²SCAN single point (50 atoms, 68 k-points, cell with vacuum): 5 s on one H100 GPU.", "r²SCAN single point (10 atoms, 1,972 k-points): 69 s on 16 vCPUs (AMD EPYC).", "r²SCAN relaxation in a fixed cell, 4 runs (cell with vacuum): from 11 s (10 atoms, 144 k-points, 6 steps) to 2.9 min (80 atoms, 18 k-points, 7 steps) on 16 vCPUs (AMD EPYC), summing to 5.4 min.", "r²SCAN single point (10 atoms, 289 k-points, cell with vacuum): 24 s on 4 vCPUs (Intel Xeon).", "r²SCAN single point, 7 runs: from 15 s (10 atoms, 1,445 k-points) to 2.5 min (80 atoms, 45 k-points, cell with vacuum) on 16 vCPUs (AMD EPYC), summing to 8.0 min.", "Together these used 5.2 vCPU-hours and 10 s of an H100.", "These runs were for 5 cuts of its faces together."]}}